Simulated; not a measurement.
{"formula": "GaAlSb2", "space_group": "P-4m2", "property": "barrier to an ion's migration", "of": {"ion": "Al", "charge": 3, "mechanism": "vacancy", "path": "the easiest that leads in all three directions"}, "method": {"name": "r²SCAN+rVV10 in a supercell, on paths from nudged elastic bands in the learned potential PET-MAD", "program": "The DFT code, with UPET 0.3.1 and ASE 3.30 for the paths"}, "notes": ["The barrier is the least energy, above the lowest form of one isolated vacancy, at which the hops that were found join into one network in three directions. The energy to make the vacancy, its binding to other defects, and zero-point motion are left out.", "The supercell has 64 atoms and repeats every 12.3 Å, with the crystal's lattice held. The vacancy is made by removing Al³⁺, against a uniform background charge, so no polaron goes with it. A real vacancy may take a lower charge than that.", "The potential's own values and the size corrections come from structures that the learned potential PET-MAD relaxed and DFT didn't. The potential was trained on r²SCAN, and has no notion of charge.", "Each energy has its own size correction, for the strain between the defect and its periodic copies, which the potential finds in a cell of 320 atoms. By a sum over point charges, the charge's interaction with its copies makes the barrier too high by about 2.1 eV divided by the static permittivity, which wasn't calculated.", "The search follows a limited number of forms and hops, and can miss a lower path.", "Fixed settings of the search for hops, unless a run says otherwise: BFGS relaxes the defect's forms to 0.015 eV/Å or for 150 steps, whichever comes first. A band starts with 5 to 9 images between its ends, and has springs of 1 eV/Å² and the improved tangent. FIRE moves it to 0.3 eV/Å or for 25 steps, and then, with its top image climbing and looser limits for the others, to 0.04 eV/Å or for 80 steps. A band that passes a resting place is split there. A top image that hasn't settled is then moved on its own, by BFGS. A hop is given up if its ends relax to other places, if over 0.12 eV/Å is left on its top image, or if an atom jumps over 2.2 Å between images. In a larger cell BFGS relaxes each form and saddle to 0.01 eV/Å or for 110 steps, with a saddle kept from moving along its band. Any band still running 120 minutes into the search is stopped, and so is any relaxation at 180 minutes.", "Fixed settings of DFT's correction of a hop: it takes up to 10 quasi-Newton steps, which start from the potential's force constants and move no atom over 0.2 Å. They end once the next is predicted to change the energy by under 0.02 eV, or 0.06 after the last that is allowed, and that change is added. A saddle whose first forces reach 0.15 eV/Å (rms) is also tested by a step off it, if any step is left.", "The values leave out spin–orbit coupling.", "The remaining notes are on the crystal's structure and ground state.", "Without spin–orbit coupling, a narrow gap in r²SCAN+rVV10 of a compound of Sb, Te, Hg or Tl can be too wide as well as too narrow.", "With spin–orbit coupling a gap in r²SCAN+rVV10 is usually too narrow, so it needn't be nearer the real one than the gap without."], "caution": "Some of these results are doubtful; see the notes after them.", "structure": {"cell": {"a": 4.338, "c": 6.129}, "sites": [["Ga", "1a", 0, 0, 0], ["Al", "1c", 0.5, 0.5, 0.5], ["Sb", "2g", 0, 0.5, 0.2487]], "relaxed_in": "r²SCAN+rVV10", "starting_structure": "an ordered model of a disordered alloy, made by putting other elements into a structure from the Materials Project or the Crystallography Open Database and relaxing it with the learned potential PET-OMat"}, "values": {"barrier_in_all_three_directions_by_its_own_sites_alone_eV": 2.83, "hops_calculated_in_DFT": [{"between": "two Al sites", "length_Å": 6.13, "direction": "along c", "saddle_above_the_lowest_form_eV": 2.83}], "neighbours_of_the_moving_ion": {"at_the_limiting_saddle": "2 Sb at 2.55 Å, 2 more Sb at 3.09 to 3.21 Å and 4 Ga at 3.30 to 3.39 Å", "nearest_other_atom_there": "Sb at 3.88 Å", "nearest_Sb_there_had_they_not_moved": "2.24 Å", "nearest_Sb_when_it_is_on_its_lattice_site": "4 at 2.66 Å"}, "size_correction_in_the_barrier_eV": -0.03, "by_the_learned_potential_alone": {"barrier_in_all_three_directions_by_its_own_sites_alone_eV": 2.74, "energies_along_the_limiting_hop_without_size_correction_eV": [0.0, 0.09, 0.76, 2.4, 2.77, 2.63, 2.67, 2.77, 1.81, 0.37, 0.0], "limiting_hop_bows_by_Å": 0.3}}, "ground_state": {"method": "r²SCAN+rVV10", "program": "dft", "energy_above_hull_meV_per_atom": 4, "magnetic_order": "none"}, "notes_on_the_results": {"notes": ["Only hops between Al's own sites were tried, and the limiting one is 6.13 Å long, while Ga has like sites 4.34 Å from them. A path by way of those is probably lower, so this needn't be Al's real barrier. In three zinc-blende alloys, an ion's barrier by such long hops was 1.7 to 2.3 times that by short ones, at a composition where it had most of the sites.", "The path also needs 1 other kind of hop, with a lower saddle, which this calculation left to the potential. The search tries no hop longer than 6.3 Å, and the 2.83 eV hop is nearly that long, so it may have missed a lower path.", "In the potential, and before any correction for the cell's size, the limiting hop has a resting place on the way, 0.14 eV below the saddle.", "On the potential's vacancy and saddle, r²SCAN+rVV10 found forces of 0.09 eV/Å (rms). Relaxing them in r²SCAN+rVV10 moved atoms by up to 0.12 Å. That took 1 step for the vacancy and 1 step for the saddle.", "The easiest path, which crosses the crystal in the ab plane, takes 1.71 eV, by a calculation that rests partly on structures which only the potential relaxed.", "In the supercell the potential has 1.49 eV for the saddle that limits its own easiest path, and on the same structures, with no atom moved, a second potential, PET-OMat, has 1.39 eV."]}, "run_times": {"this_property": ["The learned potential PET-MAD, relaxations and nudged elastic bands for a vacancy's hops (63 atoms, at least 3 paths, minima and saddles relaxed again with 319 atoms): 8.5 min on 16 vCPUs (AMD EPYC).", "The learned potential PET-MAD, finite-difference Hessian to precondition DFT's steps, 2 runs (63 atoms): 43 to 58 s each on 4 vCPUs.", "r²SCAN+rVV10 single point, 2 runs (63 atoms, 4 k-points, charged cell): 41 to 44 s each on 4 vCPUs (Intel Xeon).", "r²SCAN+rVV10 single point, 2 runs (63 atoms, 4 k-points, charged cell): 24 s each on 16 vCPUs.", "Together these used 2.7 vCPU-hours."]}}